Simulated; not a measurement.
{"formula": "MoNi8Ir2", "space_group": "P-1", "property": "electric field gradients and quadrupole couplings", "method": {"name": "r²SCAN", "program": "our DFT code", "known_error": "These runs use our DFT code's usual PAW data, as the ground state did."}, "notes": ["The gradients are for atoms at rest. Vzz is the tensor's principal value of largest size. A coupling is the size of eQVzz/h, for the isotope's tabulated quadrupole moment Q (Stone, IAEA, INDC(NDS)-0833, 2021). A site's number counts its element's sites in the structure's order.", "Spin–orbit coupling is left out, which can move the gradients at and beside Ir. In our tests it moved some heavy elements' by next to nothing, and Bi's in Bi₂Se₃ by over half.", "The gradients are those of the magnetic state, whose order, uneven filling of the orbitals or slight distortion can give a site a gradient or an asymmetry that the structure's symmetry forbids. Where it makes a site's atoms differ, the largest is given. An NQR line leaves out the hyperfine field of that order, which would split it.", "The remaining notes are on the crystal's structure and ground state.", "r²SCAN can give a metal moments that are too large, or that the real one lacks, and can choose the wrong order."], "caution": "Some of these results are doubtful; see the notes after them.", "structure": {"cell": {"a": 4.415, "b": 5.677, "c": 5.694, "alpha": 106.8, "beta": 105.1, "gamma": 97.19}, "sites": [["Mo", "1a", 0, 0, 0], ["Ni", "2i", 0.0899, 0.8181, 0.3616], ["Ni", "2i", 0.2754, 0.4533, 0.0879], ["Ni", "2i", 0.369, 0.2641, 0.4529], ["Ni", "2i", 0.4506, 0.0888, 0.8106], ["Ir", "2i", 0.1841, 0.6344, 0.73]], "relaxed_in": "r²SCAN", "starting_structure": "a calculated one from the Alexandria database"}, "values": {"sites": {"Mo": {"Vzz_1e21_V_per_m2": -5.91, "asymmetry": 0.32, "isotope": "95Mo", "quadrupole_coupling_size_MHz": 3.15, "highest_NQR_line_MHz": 0.925}, "Ni1": {"Vzz_1e21_V_per_m2": 2.12, "asymmetry": 0.49, "isotope": "61Ni", "quadrupole_coupling_size_MHz": 8.29, "highest_NQR_line_MHz": 4.31}, "Ni2": {"Vzz_1e21_V_per_m2": 2.02, "asymmetry": 0.15, "isotope": "61Ni", "quadrupole_coupling_size_MHz": 7.9, "highest_NQR_line_MHz": 3.96}, "Ni3": {"Vzz_1e21_V_per_m2": 1.22, "asymmetry": 0.36, "isotope": "61Ni", "quadrupole_coupling_size_MHz": 4.78, "highest_NQR_line_MHz": 2.44}, "Ni4": {"Vzz_1e21_V_per_m2": -2.67, "asymmetry": 0.11, "isotope": "61Ni", "quadrupole_coupling_size_MHz": 10.5, "highest_NQR_line_MHz": 5.25}, "Ir": {"Vzz_1e21_V_per_m2": -5.41, "asymmetry": 0.54, "Vzz_axis": "at 65° to its shortest bond (to Ni)", "isotope": "191Ir", "quadrupole_coupling_size_MHz": 107, "highest_NQR_line_MHz": 55.8}}}, "ground_state": {"method": "r²SCAN", "program": "our DFT code", "energy_above_hull_meV_per_atom": 94, "magnetic_order": "ferromagnetic"}, "notes_on_the_results": {"notes": ["By Löwdin's projections in our DFT code, Ir's d orbitals hold 8.01 electrons, and dxy + dx²−y² − (dxz + dyz)/2 − dz² is +0.04, with z along the axis of Vzz. These counts move charge from anions to cations, so they compare only between sites with like neighbours, and to about 0.03 electron. A positive imbalance makes Vzz more positive, but uneven p orbitals, which aren't counted, often outweigh it.", "The gradient at Ir is less sure than the known error says.", "The gradient at Ni1, Ni2, Ni3 and Ni4 is less sure than the known error says. In our repeats of gradients over 0.3 × 10²¹ V/m² that passed our other checks, our DFT code's and VASP's sizes differed by over a quarter at 17 of 48 sites of Ni, against 4% of the sites of most other elements.", "At Mo, Ni1, Ni2, Ni3 and Ni4, a coarser mesh of k-points may change the gradient by up to a quarter, or by 0.04 × 10²¹ V/m² where it is small."]}, "run_times": {"this_property": ["Our DFT code, r²SCAN single point with electric field gradients (11 atoms, 1,500 k-points, spin-polarised): 2.5 min on 16 vCPUs (Intel Xeon).", "Our DFT code, r²SCAN single point with electric field gradients on a coarser k-mesh as a check (11 atoms, 704 k-points, spin-polarised): 2.6 min on 16 vCPUs (Intel Xeon).", "Our DFT code, r²SCAN single point (11 atoms, 704 k-points, spin-polarised): 1.8 min on 16 vCPUs (AMD EPYC).", "Together these used 1.8 vCPU-hours."]}}